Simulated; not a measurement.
{"formula": "VO2", "space_group": "Pnma", "property": "barrier to an atom's migration", "of": {"atom": "O", "mechanism": "vacancy", "path": "the easiest"}, "method": {"name": "r²SCAN+U (U = 1 eV on V) in a supercell, on paths from nudged elastic bands in the learned potential PET-OMat", "program": "The DFT code, with UPET 0.3.1 and ASE 3.30 for the paths", "known_error": "Nonmetals' vacancies in metals weren't tested against measurements, but plain r²SCAN missed 15 measured barriers of other vacancies by 0.12 eV on average; none of those tests was on a magnet."}, "notes": ["The barrier is the least energy, above the lowest form of one isolated vacancy, at which the hops that were found join into an endless path. The energy to make the vacancy, its binding to other defects, and zero-point motion are left out.", "The supercell has 72 atoms and repeats every 9.6 Å, with the crystal's lattice held. The vacancy is neutral, since the crystal comes out as a metal. If the real one has a gap, its vacancy may be charged, and have another barrier.", "The potential's own figures come from structures that the learned potential PET-OMat relaxed and DFT didn't. The potential was trained on PBE.", "An element's sites are numbered in the order in which the structure lists them.", "The search follows a limited number of forms and hops, and can miss a lower path.", "Fixed settings of the search for hops, unless a run says otherwise: BFGS relaxes the defect's forms to 0.015 eV/Å or for 150 steps, whichever comes first. Each hop is first relaxed halfway along, in up to 5 of the roomiest ways past the atoms in between. Only hops that may bear on a barrier, and a few more, get a band, by one of those ways. Another way gets one only if its middle lies below that band's top, so a lower way can be missed. A band starts with 5 to 9 images between its ends, and has springs of 1 eV/Å² and the improved tangent. FIRE moves it to 0.3 eV/Å or for 25 steps, and then, with its top image climbing and looser limits for the others, to 0.04 eV/Å or for 80 steps. A band that passes a resting place is split there. A top image that hasn't settled is then moved on its own, by BFGS. A hop is given up if its ends relax to other places, if over 0.12 eV/Å is left on its top image, or if an atom jumps over 2.2 Å between images. In a larger cell BFGS relaxes each form and saddle to 0.01 eV/Å or for 110 steps, with a saddle kept from moving along its unstable mode, or along its band if none is found. It counts as lost there if its fastest atom's distance to one of its 4 nearest neighbours changes by over 0.3 Å. Any band still running 120 minutes into the search is stopped, and so is any relaxation at 180 minutes.", "Fixed settings of the denser bands in PET-OMat: up to 12 hops that still have no saddle, and may decide the easiest path or the barrier that was asked for, get such bands from two starts, and keep the lower. Those have 7 to 35 images between their ends, whatever number the run has set, and springs of 5 eV/Å². FIRE moves them whole for up to 250 steps, and only then do their top images climb, by BFGS. They are given up 220 minutes into the search, and in this potential the search's other two limits on time are 180 minutes longer than usual.", "Fixed settings of DFT's correction of a hop: it takes up to 10 quasi-Newton steps, which start from the potential's force constants and move no atom over 0.2 Å. They end once the next is predicted to change the energy by under 0.02 eV, or 0.06 after the last that is allowed, and that change is added. A saddle whose first forces reach 0.15 eV/Å (rms) is also tested by a step off it, if any step is left.", "The remaining notes are on the crystal's structure and ground state.", "A real form can lie above another if it is made at high pressure or temperature. DFT can also misrank two forms, as r²SCAN puts rutile above anatase, and hcp Co above bcc.", "r²SCAN+U can choose the wrong magnetic order, or give one to a crystal that really has none.", "A U can give moments to a compound with one d electron that really has none, as it does the metal SrVO₃, and VO₂, whose ions really pair."], "caution": "Some of these results are doubtful; see the notes after them.", "structure": {"cell": {"a": 9.379, "b": 2.85, "c": 4.795}, "sites": [["V", "4c", 0.1368, 0.25, 0.0767], ["O", "4c", 0.2691, 0.25, 0.3664], ["O", "4c", 0.4735, 0.25, 0.7109]], "relaxed_in": "r²SCAN+U (U = 1 eV on V)", "starting_structure": "a measured one from the Crystallography Open Database"}, "values": {"barrier_eV": 0.3, "path_crosses_the_crystal": "along b", "hops_calculated_in_DFT": [{"between": "O2 and O2", "length_Å": 2.52, "saddle_above_the_lowest_form_eV": 0.3}], "neighbours_of_the_moving_atom": {"at_the_limiting_saddle": "2 V at 1.79 to 1.85 Å, 1 more V at 2.41 Å and 4 O at 2.42 to 2.47 Å", "nearest_other_atom_there": "V at 2.47 Å", "nearest_V_there_had_they_not_moved": "1.51 Å", "nearest_V_when_it_is_on_its_lattice_site": "3 at 1.87 to 2.06 Å"}, "by_the_learned_potential_alone": {"barrier_without_size_correction_eV": 0.6, "energies_along_the_limiting_hop_without_size_correction_eV": [0.04, 0.08, 0.37, 0.6, 0.39, 0.11, 0.06], "limiting_hop_bows_by_Å": 0.0}}, "ground_state": {"method": "r²SCAN+U", "program": "dft", "energy_above_hull_meV_per_atom": 81, "magnetic_order": "ferromagnetic"}, "notes_on_the_results": {"notes": ["As the potential relaxes it in this supercell, without DFT, the vacancy is lowest at O2. It is 0.74 eV higher at O1.", "The barrier isn't corrected for the strain between the defect and its periodic copies, which is often worth 0.1 eV. The potential's correction, from a cell of 288 atoms (15.9 Å), wasn't applied, since the potential misses r²SCAN+U's energy for a form or saddle here by over 0.2 eV. With the larger cell's energies, the potential's own barrier would go from 0.60 to 0.69 eV. No elastic band was run there, and its forms and saddles were only relaxed again, so one of them may have turned into another.", "The supercell's net moment is 26.0 μB with the vacancy at rest, and 26.0 at the saddle. Each was started from one pattern of spins, and other states of the spins or orbitals, which weren't searched, could shift the barrier. With a U and so small a gap there are many such states, so the two cells may have ended in unlike ones.", "On the potential's vacancy and saddle, r²SCAN+U found forces of 0.60 eV/Å (rms). Relaxing them in r²SCAN+U moved atoms by up to 0.28 Å. That took 4 steps for the vacancy and 7 steps for the saddle.", "Of 12 candidate hops, the potential has a finished band for 7. The search dropped 2 of the 12 beforehand, for lying over about 5 eV halfway or for sliding to another resting place. With no correction for the cell's size, it has the limiting hop's top at 0.60 eV. The lowest hops that this calculation left to the potential are one from O2 to O1, of 2.79 Å, with its top at 1.00 eV; one from O2 to O2, of 2.85 Å along b, at 1.52 eV; one from O1 to O1, of 2.81 Å, at 1.60 eV. Those with no finished band include one from O2 to O1, of 2.83 Å, whose roughly relaxed middle lies at 2.15 eV.", "No barrier is given for all three directions, since a calculation of the supercell couldn't be completed.", "To the potential this lattice is squeezed, with a mean pressure of 8.8 GPa, which can shift its own values. PET-OMat learned the oxides and fluorides of V with a Hubbard U. PET-OMat takes no spins as input, and learned mostly from parallel ones.", "In the supercell the potential has 0.60 eV for the saddle that limits its own easiest path, and on the same structures, with no atom moved, a second potential, MACE-MPA-0, has 0.47 eV.", "The remaining notes are on the crystal's structure and ground state.", "Started from a learned potential's guess instead, DFT relaxes the crystal into another form, with space group Pnma and 10.74 Å³ per atom, which is 27 meV per atom lower.", "The crystal lies 81 meV per atom above another structure of this formula, one from our own calculations in space group P2_1/c.", "Another structure of this formula, a measured one (COD 3000344) in space group P2_1/c, lies 72 meV per atom below the crystal.", "The crystal comes out as a metal with its U, which suits insulators: a U favours moments, and an order of charges or orbitals that would open a gap can be missed."]}, "run_times": {"this_property": ["The learned potential PET-OMat, relaxations and nudged elastic bands for a vacancy's hops, then single points of the smaller cell in MACE-MPA-0 (71 atoms, at least 7 paths, minima and saddles relaxed again with 287 atoms): 9.8 min on 16 vCPUs (AMD EPYC).", "The learned potential PET-OMat, finite-difference Hessian to precondition DFT's steps, 2 runs (71 atoms): 43 to 44 s each on 4 vCPUs (AMD EPYC).", "r²SCAN+U single point, 2 runs (71 atoms, 96 k-points, spin-polarised): 11 to 39 min each on 16 vCPUs (AMD EPYC).", "r²SCAN+U single point, 12 runs (71 atoms, 96 k-points, spin-polarised): 8.6 to 28 min each on 16 vCPUs (AMD EPYC), summing to 2.5 h.", "Together these used 55 vCPU-hours."]}}